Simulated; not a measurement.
{"property": "adsorption energy", "adsorbate": "InMe3", "adsorbate_name": "trimethylindium", "adsorbate_formula": "C3H9In", "surface": "bare θ-TaN(0001), ending in Ta", "series": ["Adsorption of the compounds MMe3 on bare θ-TaN(0001), ending in Ta, changing the central atom M", "Adsorption of InMe3 on the bare close-packed faces of TiN, TaN and WC, changing the compound"], "definition": "The energy of the slab with one adsorbate, less those of the relaxed clean slab and the free adsorbate, so that a negative one means binding. It has no zero-point, thermal or spin–orbit term.", "method": "Plane-wave PAW DFT, with a dipole correction and Gaussian smearing of 0.2 eV, extrapolated to none. r²SCAN+rVV10 relaxed the slabs at a cutoff of 570 eV with a shifted 2×2 mesh, and their energies are single points with a shifted 3×3 mesh. rev-vdW-DF2 and vdW-DF2 each relaxed the lowest structure and its references again, with no search of its own (so a looser form may be lower in it) and with the slab scaled to its own lattice, at 510 eV (570 for vdW-DF2). The free adsorbate is in a box, at Γ with 0.01 eV of smearing, relaxed from a conformer that the learned potential OrbMol chose. The DFT code's cutoffs are the middle of a smooth edge, and its single points have its search for lower electronic states. The slab's runs have no spin.", "slab": "The slab was cut from the bulk crystal, with 7 atomic layers, and Ta outermost on both sides. The lowest 3 are held at the bulk's places. Its cell has 48 Ta and 36 N, and one adsorbate on one side, which is 1.12 per nm².", "search": "The learned potential PET-MAD with D3 and another learned potential proposed poses from 240 starts and 48 further moves. DFT took a few steps in 13 trials, and went on to relax 7. The search was for the whole molecule, and didn't look for its reactions, whose products may lie much lower. Starts were put in contact, so a barrier may lie between the gas and a structure here.", "known_errors": "Against 5 measured energies of small molecules on RuO₂, IrO₂ and TiN, r²SCAN+rVV10 failed our check. It missed them by 0.47 eV on average (41% of their mean), mostly binding too strongly. The other methods' errors in the energies were 31% in rev-vdW-DF2, 17% in vdW-DF2 and 36% in RPBE. None of those adsorbates had In. Against the RPA on its own structures, on Cu, Ru, Mo and TiN, r²SCAN+rVV10 bound molecules more strongly by 0.42 eV on average (44%, in 38 cases), and atoms and radicals by 0.45 eV (12%, in 17). rev-vdW-DF2 did so by 21% and 13%. In 70 random cases, two searches that were at least as thorough as this one differed by over 0.05 eV in five (by up to 1.2 eV, or about 50%), and in a sixth only one of them found a minimum with the molecule whole. So a lower structure is missed in a few per cent or more. In 25 cases, 1.3 to 2 times the area moved the energy by 0.02 eV on average (1%), and 0.19 at most. On ten metallic faces two more held layers moved CO's and O's energies by 0.06 eV on average (2%), and by 0.13 at most.", "notes": ["θ-TaN has the structure of WC, and isn't the usual hexagonal phase, ε. Barrier films are mostly cubic or amorphous.", "The energies here count from a higher, metastable form."], "adsorption_energy_eV": {"r²SCAN+rVV10": -0.59, "rev-vdW-DF2": -0.38, "vdW-DF2": null}, "why_null": {"vdW-DF2": "It didn't keep this form in that functional. It is split into C2H6In (bonded to the surface's Ta) and CH3 (bonded to the surface's Ta). Within the adsorbate 1 In–C bond opened."}, "agreement": "The 2 functionals agree on the sign. They span 0.21 eV, or 36% of r²SCAN+rVV10's value.", "lower_product_from_another_start": {"about": "So in r²SCAN+rVV10 the whole adsorbate is at best metastable. The barrier to this wasn't calculated and may be high, and other products may lie lower.", "binding": "It is split into CH3In (bonded to the surface's Ta), CH2 (bonded to the surface's Ta), H (bonded to the surface's Ta) and CH3 (bonded to the surface's Ta). Within the adsorbate 2 In–C and 1 C–H bonds opened.", "energy_from_the_same_zero_eV": {"r²SCAN+rVV10": -7.73, "rev-vdW-DF2": -6.91, "vdW-DF2": -5.34}}, "log10_of_the_desorption_rate_per_s": {"about": "Only an estimate, which takes the binding energy for the barrier. Its prefactor of 1e16 per second is assumed, and could be off by two or three powers of ten. Each 0.1 eV of error in the energy is about another, and r²SCAN+rVV10 mostly binds too strongly, so the true rate is probably higher, and may lie outside the range. A reaction may come first.", "150 °C": {"r²SCAN+rVV10": 9, "range_over_the_functionals": [9, 11]}, "300 °C": {"r²SCAN+rVV10": 11, "range_over_the_functionals": [11, 13]}}, "in_r²SCAN+rVV10": {"geometry": {"about": "A bond here is a distance within 0.4 Å of the sum of two covalent radii, or 0.3 Å with H.", "binding": "1 of its H is bonded to 1 Ta of the surface; 2 of its C are each bonded to 1 Ta of the surface.", "bonds_to_the_surface": {"adsorbate H (which had bonds to 1 C) to surface Ta (which had 3 N among its neighbours)": {"ang": [2.3], "bond_index_ICOBI": [0.07]}, "adsorbate C (which had bonds to 3 H and 1 In) to surface Ta (which had 3 N among its neighbours)": {"ang": [2.77, 2.79], "bond_index_ICOBI": [0.17, 0.16]}}, "height_of_its_lowest_C_over_the_outermost_Ta_ang": 2.81, "its_most_changed_bonds_free_and_adsorbed_ang": {"C–H": [[1.091, 1.117], [1.093, 1.115], [1.09, 1.109], [1.092, 1.109]], "In–C": [[2.169, 2.151], [2.169, 2.178], [2.169, 2.175]]}, "largest_move_in_the_slab_but_for_H_ang": {"Ta": 0.06}, "shortest_distance_to_its_periodic_images_ang": 6.08}, "parts_of_the_energy_eV": {"straining_the_slab": 0.09, "straining_the_adsorbate": 0.17, "between_its_periodic_images_without_the_slab": 0.0, "joining_the_two_in_those_shapes": -0.85}, "rVV10's_term_within_the_whole_eV": -0.43, "bader_charges_e": {"net_on_the_adsorbate's_atoms": -0.11, "at_its_closest_bonds_before_and_after": {"adsorbate H (which had bonds to 1 C)": [-0.01, -0.03], "adsorbate C (which had bonds to 3 H and 1 In)": [-0.38, -0.49], "surface Ta (which had 3 N among its neighbours)": [0.79, 0.87]}}, "dipole_of_the_free_adsorbate_debye": 0.01, "work_function_clean_and_covered_eV": [5.23, 3.74], "d_band_centre_of_the_clean_site_from_the_fermi_level_eV": {"Ta": 1.42}, "structure": {"about": "In Å, from the slab's nearest atom, with z along the outward normal.", "cell_ang": [[10.15, 0.0, 0.0], [-5.075, 8.79, 0.0], [0.0, 0.0, 30.0]], "adsorbate": ["In -0.06 1.47 4.14", "C -0.16 1.44 6.29", "H 0.85 1.58 6.69", "H -0.55 0.49 6.64", "H -0.79 2.26 6.65", "C 0.02 3.16 2.78", "H 0.03 4.18 3.16", "H -0.89 3.02 2.15", "H 0.95 2.99 2.21", "C 0.02 -0.21 2.76", "H 0.96 -0.03 2.19", "H 0.01 -1.24 3.13", "H -0.88 -0.05 2.12"], "nearest_atoms_of_the_slab": ["Ta 0.00 0.00 0.00", "Ta 0.00 2.97 0.00", "Ta -2.56 -1.45 -0.07", "Ta -2.56 4.42 -0.06", "Ta 2.55 -1.46 -0.07", "Ta 2.54 4.43 -0.07", "Ta 2.55 1.49 -0.07", "Ta -2.57 1.49 -0.08", "Ta 0.01 -2.93 -0.07", "Ta 0.01 5.90 -0.07", "N -1.69 0.02 -1.52", "N -1.69 2.96 -1.52"]}}, "as_the_other_functionals_relaxed_it": {"rev-vdW-DF2": {"lattice_longer_by_percent": 0.3, "binding": "2 of its C are each bonded to 1 Ta of the surface.", "bond_from_its_C_to_Ta_ang": 2.82}}, "orbital_levels_from_the_vacuum_eV": {"about": "An empty level within 1.2 eV of the vacuum is left out.", "r²SCAN+rVV10": {"free_adsorbate": {"highest_filled": -6.04, "lowest_empty": -1.29}}}, "runs_below": "They are those on the slab with its adsorbate, and any that ran out of memory. The references' had like inputs, and are left out with their warnings. The first steps were stopped after six on purpose, which the DFT code can call a failure.", "run_times": ["relaxations with a learned potential, and not DFT (97 atoms): 47 s on one shared H100.", "search for poses with the learned potential PET-MAD-S 1.6.0 and D3 (97 atoms): 700 s on 16 vCPUs (Intel Xeon).", "r²SCAN+rVV10 first steps from several poses in the DFT code, 5 runs (97 atoms): 250 to 1,474 s each on 8 vCPUs (AMD EPYC, Intel Xeon).", "r²SCAN+rVV10 relaxation, 7 runs (97 atoms): 107 to 1,358 s each on 8 vCPUs (AMD EPYC, Intel Xeon).", "run in the DFT code that needed more memory, 2 runs: 762 to 1,632 s each on 8 vCPUs (AMD EPYC, Intel Xeon).", "r²SCAN+rVV10 single point (97 atoms): 604 s on 16 vCPUs (AMD EPYC).", "r²SCAN+rVV10 single point (97 atoms): 1,492 s on 8 vCPUs (Intel Xeon).", "rev-vdW-DF2 relaxation, 2 runs (97 atoms): 315 to 478 s each on 8 vCPUs (AMD EPYC).", "rev-vdW-DF2 single point, 2 runs (97 atoms): 128 to 141 s each on 8 vCPUs (AMD EPYC).", "vdW-DF2 relaxation, 2 runs (97 atoms): 933 to 1,869 s each on 8 vCPUs (AMD EPYC, Intel Xeon).", "vdW-DF2 single point, 2 runs (97 atoms): 192 to 369 s each on 8 vCPUs (AMD EPYC, Intel Xeon)."]}